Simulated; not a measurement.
{"formula": "HfTiPdAg", "space_group": "P4mm", "property": "magnetic ground state among collinear orders", "method": {"name": "r²SCAN", "program": "dft", "known_error": "On metals with no moment on V to Ni or in an f shell in our tests, it told rightly whether a magnet has a net moment or is an antiferromagnet in 4 of 7, gave moments to 7 of 18 that have no magnetic order, and made weak magnets' moments several times too large. Its competing phases and elements may have used any of our builds. Put on one zero, their energies agreed within 0.13 meV per atom in nine of ten, but about one magnetic run in fifty ended in another state."}, "notes": ["The moments are spins alone, and a site's is that within a sphere whose radius is about 0.4 of its atom's shortest bond.", "The values with spin–orbit coupling rest on a further run, with no atom moved and the spins started along c. All the others leave it out."], "caution": "Some of these results are doubtful; see the notes after them.", "values": {"magnetic_order": "antiferromagnetic", "kind_of_order_is_decided_in_this_method": false, "net_moment_μB_per_formula_unit": 0.0, "site_moments_μB": {"Ti": [0.45, -0.45]}, "with_spin_orbit": {"sizes_of_spin_moments_μB": {"Ti": 0.45}}, "without_it_on_the_same_k_points": {"sizes_of_spin_moments_μB": {"Ti": 0.47}}, "list_of_orders": [{"order": "the ground state's order (spins opposed in all of the Ti–Ti pairs at 3.32 Å and all at 6.34 Å)", "energy_meV_per_magnetic_atom": -3.3}, {"order": "spins opposed in all of the Ti–Ti pairs at 3.32 Å and none at 6.34 Å", "energy_meV_per_magnetic_atom": -1.8}, {"order": "no moments", "energy_meV_per_magnetic_atom": 0}]}, "structure": {"cell": {"a": 3.321, "c": 6.337}, "sites": [["Hf", "1a", 0, 0, 0], ["Ti", "1b", 0.5, 0.5, 0.2852], ["Pd", "1b", 0.5, 0.5, 0.7699], ["Ag", "1a", 0, 0, 0.5167]], "relaxed_in": "r²SCAN", "starting_structure": "a calculated one from the Alexandria database"}, "ground_state": {"method": "r²SCAN", "program": "dft", "energy_above_hull_meV_per_atom": 29}, "notes_on_the_results": {"notes": ["By their coarse meshes of k-points, the list's energies can be several meV off.", "The magnetic order is undecided, since the lowest states are too close to rank with confidence. The values are for one of them. Spins are opposed in all of the Ti–Ti pairs at 3.32 Å and in none at 4.70 Å. The spins form alternating (111) layers, 2.2 Å apart. Only some starts reach its moments, and DFT often gives such a metal moments that the real one lacks, so this one's may not be real.", "This is the lowest state found from nine collinear starts. The list's distances and energies, per Ti, are from rougher runs with fewer k-points, on the structure relaxed from parallel spins. With the full k-points, and relaxed only where that promised a gain, this state lies 2.1 meV per Ti below the state without moments. Relaxing this order promised next to no gain, so its structure is the one to which the parallel start relaxed."]}}